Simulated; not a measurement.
{"formula": "Li2YPuTe4", "space_group": "P2/m", "property": "refractive index and optical absorption", "method": {"name": "r²SCAN+rVV10 by independent particles, moved to HSE06's gap, without excitons, local fields, phonons or spin–orbit coupling", "program": "dft", "known_error": "We have no test on magnets, and in our tests on 54 other crystals with direct gaps over 1.2 eV, it missed the refractive index measured below the gap by 3% on average."}, "notes": ["In a magnet one shift for all transitions is crude, and those within an ion's own shell, which colour many such crystals, are missing. With Pu, spin–orbit coupling could lower the edge by anything from almost nothing to about 1.2 eV, and no value from this spectrum is corrected for that. If p, d or f levels of Pu and Te form a band edge, spin–orbit coupling mixes them, which can brighten a weak or forbidden transition, though not one that parity forbids, and can shrink the spread between polarisations. r²SCAN+rVV10 misplaces the f levels of Pu, so the transitions from or to them are unreliable.", "Spin–orbit coupling, which is left out, splits a partly filled f shell, and may change the gap and this spectrum markedly.", "The onsets share the error of HSE06's gap. We have no test on such magnets, and in our tests on four magnetic dioxides of actinides HSE06 missed the measured gap by 0.3 eV on average.", "The remaining notes are on the crystal's structure and ground state.", "A partly filled 5f shell has several states in r²SCAN, and a calculation can end in one that is up to 0.1 eV per atom above the lowest, with another gap and another ranking of the magnetic orders.", "With moments on an open 5f shell, the gap in r²SCAN+rVV10 was typically one to two thirds of HSE06's in our tests, both without spin–orbit coupling, which may narrow them.", "With spin–orbit coupling a gap in r²SCAN+rVV10 is usually too narrow, so it needn't be nearer the real one than the gap without.", "r²SCAN+rVV10 can choose the wrong magnetic order, or give one to a crystal that really has none."], "caution": "Some of these results are doubtful; see the notes after them.", "values": {"refractive_index_at_long_wavelengths": 2.76, "electronic_permittivity": 7.61, "refractive_index_at_589_nm": 3.07, "refractive_index_at_589_nm_by_polarisation": {"nearly perpendicular to the bc plane": 2.86, "along b": 3.12, "at 5° from c": 3.23}, "birefringence_at_long_wavelengths": 0.173, "birefringence_at_589_nm": 0.367, "abbe_number": null, "onset_of_direct_absorption_at_1_per_μm_eV": 1.63, "onset_above_band_gap_eV": 0.13, "onset_of_direct_absorption_at_10_per_μm_eV": 2.38, "direct_absorption_at_589_nm_per_μm": 3.2, "efficiency_of_an_ideal_solar_cell_0.5_μm_thick_by_direct_absorption_percent": 26.5}, "structure": {"cell": {"a": 7.447, "b": 4.392, "c": 7.564, "beta": 110.03}, "sites": [["Li", "1a", 0, 0, 0], ["Li", "1f", 0, 0.5, 0.5], ["Y", "1e", 0.5, 0.5, 0], ["Pu", "1g", 0.5, 0, 0.5], ["Te", "2m", 0.2441, 0, 0.7518], ["Te", "2n", 0.2419, 0.5, 0.2423]], "relaxed_in": "r²SCAN+rVV10", "starting_structure": "a calculated one from the Alexandria database"}, "ground_state": {"method": "r²SCAN+rVV10", "program": "dft", "energy_above_hull_meV_per_atom": 5, "magnetic_order": "antiferromagnetic"}, "notes_on_the_results": {"notes": ["Every transition is moved up by 0.71 eV, which makes the least direct gap 1.52 eV, as in HSE06. That is also its band gap, to within 0.02 eV.", "The transition across r²SCAN+rVV10's least direct gap is weak: its Kane energy 2|p|²/m is 0.01 eV, as a mean over polarisations. The first transition at that point whose mean Kane energy is 1 eV or more lies 1.66 eV higher.", "Some polarisation reaches 1 per μm at 1.61 eV, and at 1.75 eV all of them do, a spread of 0.14 eV. The first polarisation lies along c and the last at 8° from a, 60° apart.", "Up to 9 eV, the mean ε₂, smoothed by 0.1 eV, has peaks of 8.4 at 3.9 eV and 10 at 6.1 eV.", "Light of 589 nm lies above the direct gap, so the index there is the real part of a complex one, which we haven't tested and which can change fast with the wavelength. The mean index rises by 0.0681 from 656 to 486 nm, for an Abbe number of 30.6, which doesn't count, since the crystal absorbs at or near those wavelengths.", "Sunlight (AM1.5G) offers 28.7 mA/cm² above the band gap of 1.51 eV, of which a film 500 nm thick on a mirror, with no reflection at its front, absorbs 23.8. With only the radiative loss of a perfect absorber with that gap, a film's efficiency would be 26.5%.", "The remaining notes are on the crystal's structure and ground state.", "The ground state's moments on plutonium are the spins alone, without the orbital moments that spin–orbit coupling brings. The real moments on plutonium, and their order, may be quite different, or they may vanish."]}, "run_times": {"this_property": ["HSE06 single point with band energies (16 atoms, 3×3×3 k-mesh, bands at 7 k-points, spin-polarised): 15 min on 16 vCPUs (Intel Xeon).", "HSE06 single point with band energies (16 atoms, 3×3×3 k-mesh, bands at 7 k-points, spin-polarised): 8.2 min on 32 vCPUs (Intel Xeon).", "PBEsol+U single point, 2 runs (16 atoms, 6 k-points, spin-polarised): 14 to 24 s each on 4 vCPUs (Intel Xeon).", "PBEsol+U search for the lowest filling of the orbitals (16 atoms, 6 k-points, spin-polarised, light settings): 65 s on 4 vCPUs (Intel Xeon).", "r²SCAN+rVV10 single point with independent-particle optics, 2 runs (16 atoms, 105 k-points, spin-polarised): 2.0 min (1 k-point for the optics, 60 empty bands) and 41 min (116 empty bands, k·p interpolation between the k-points) on 16 vCPUs (Intel Xeon).", "Together these used 20 vCPU-hours."]}}